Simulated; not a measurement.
{"formula": "Rh2VSn", "space_group": "I4/mmm", "property": "Raman spectrum", "method": {"name": "harmonic modes at Γ, from force constants by displacements in r²SCAN", "program": "The DFT code, with our own scripts for the modes and their symmetries", "known_error": "In our tests on 8 metals, half of 23 measured Raman lines were met within 2.1%, but three were 13 to 15% off."}, "notes": ["The lines' areas aren't calculated.", "Scattering by magnons is left out.", "The k-points can move a metal's low modes far: in our tests a denser mesh raised one by half in one metal, and made a large imaginary one real in another.", "The values leave out spin–orbit coupling.", "The remaining notes are on the crystal's structure and ground state.", "r²SCAN can give a metal moments that are too large, or that the real one lacks, and can choose the wrong order."], "caution": "Some of these results are doubtful; see the notes after them.", "values": {"lines_allowed_by_symmetry": 2, "strongest_line_cm-1": null, "strongest_line_percent_of_area": null, "strongest_line_efficiency_1e-9_per_cm_per_sr": null, "total_efficiency_1e-9_per_cm_per_sr": null, "lines": [{"frequency_cm-1": 130, "symmetry": "B1g", "kinetic_energy_and_motion": "Rh 100%"}, {"frequency_cm-1": 201, "symmetry": "Eg", "kinetic_energy_and_motion": "Rh 100%"}], "optical_modes_by_where_symmetry_allows_them": {"Raman": "B1g + Eg", "infrared": "2A2u + 2Eu"}}, "structure": {"cell": {"a": 4.121, "c": 7.176}, "sites": [["Rh", "4d", 0, 0.5, 0.25], ["V", "2a", 0, 0, 0], ["Sn", "2b", 0, 0, 0.5]], "relaxed_in": "r²SCAN", "starting_structure": "a measured one from the Crystallography Open Database"}, "ground_state": {"method": "r²SCAN", "program": "dft", "energy_above_hull_meV_per_atom": 0, "magnetic_order": "antiferromagnetic"}, "notes_on_the_results": {"notes": ["In r²SCAN the crystal has no gap, so any laser would be in resonance.", "A separate calculation of its harmonic spectrum, by frozen waves, found no imaginary mode at its own wavevectors.", "The remaining notes are on the crystal's structure and ground state.", "Learned potentials relaxed some other structures of this formula and put them higher, and DFT didn't calculate them, so one may still be lower."]}, "run_times": {"this_property": ["r²SCAN finite-difference Γ-point phonons with their ground state (16 atoms, 392 k-points, spin-polarised): 20 min on 16 vCPUs (AMD EPYC)."]}}